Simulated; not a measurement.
{"material": "amorphous SiO₂/largely crystalline HfO₂ with an oxide layer of 75% Ta and 25% Dy", "family": "dipole layers between amorphous silica and largely crystalline hafnia", "design": {"dopant": "Dy", "codopant": "Ta", "share": 75}, "added_cations_1e14_per_cm2": {"Dy": 1.81, "Ta": 5.44}, "method": "Learned potentials made this structure. NEP89 quenched the two films, and PET-MAD relaxed them, and then, with every mass set to 25 u, melted the middle of the stack at 5000 K, held it at 3200 K for 4.5 ps, cooled it to 1400 K in 9 ps and then to 100 K, and relaxed it. r²SCAN in our DFT code at 500 eV (PAW, Γ point, dipole correction) then relaxed it for up to 12 steps, towards 0.12 eV/Å. Atoms tagged 0 stayed where the potentials put them, and those tagged 2 moved as one body. The undoped stacks' and crystalline oxides' values were calculated beforehand in our DFT code, with the same PAW files. A threshold shift is the vacuum step of a blank, which is the same stack with a layer of HfO₂, less this stack's. The learned potential is poor for open 4f shells, so it melted Y in place of Dy, and only the DFT relaxation tells the two apart. There Dy is trivalent, with its 4f electrons held in the core, so their levels are left out of the gap.", "check_against_measurements": "This method missed its check: for six elements, differences between mean shifts were 0.32 V off, where 0.25 was allowed and predicting no change gives 0.44. That supports a large change's direction, and not its size. The other quantities are unchecked. Measured with Dy alone, in other stacks: about −0.25 V from a 1 nm cap, of which an unknown share reached the interface (Van Elshocht et al., Journal of Vacuum Science and Technology B 27, 209, 2009).", "limits": "There is no silicon channel, gate metal or fixed charge, and the layer was put at the interface by hand. The potentials have no explicit long-range electrostatics. PET-MAD's energies favour large dipoles more than r²SCAN's do, so it probably exaggerates differences between layers. The slab's free faces can set its gap. The melt's height is fixed by an assumed volume for each oxide, which the added thickness mostly repeats.", "note": "This is one small glass. Its step scatters from glass to glass by 0.6 to 1.2 V, depending on the layer, so only the mean of many is a prediction. A state's shares are as our DFT code divides it among the atoms, and another division would give other shares.", "caution": "Some of these results are doubtful; see the notes after them.", "zero_of_the_shifts": "The blank only adds HfO₂ to HfO₂, which should shift nothing, yet its vacuum step lies 0.26 ± 0.05 V from that of the stack with no layer, for an unknown cause. So the zero of these shifts is unsure by about that much, and those from the blank were mostly more negative than the measured ones. This layer's mean shift is negative from the blank and positive from the stack with no layer, so the calculation doesn't show which way it moves a threshold.", "threshold_shift_of_all_cells_V": {"mean": -0.129, "standard_error": 0.079, "cells": 127, "mean_from_the_stack_with_no_layer": 0.136}, "r2SCAN": {"vacuum_step_hafnia_less_silica_eV": -0.193, "slab_gap_eV": 3.73, "highest_filled_state_shares": {"O": 0.94, "Si": 0.0, "Hf": 0.06, "Ta": 0.0, "Dy": 0.0}, "lowest_empty_state_shares": {"O": 0.34, "Si": 0.01, "Hf": 0.07, "Ta": 0.58, "Dy": 0.0}, "threshold_shift_V": -1.224, "largest_force_left_eV_per_angstrom": 0.112, "dopants": {"Dy": {"effective_coordination_number": 6.12, "oxygen_bond_angstrom": 2.292, "share_of_its_oxygens_on_Si": 0.5, "share_of_its_oxygens_on_Hf": 0.5}, "Ta": {"effective_coordination_number": 5.12, "oxygen_bond_angstrom": 1.943, "share_of_its_oxygens_on_Si": 0.43, "share_of_its_oxygens_on_Hf": 0.4}}, "Si_O_Si_bridges": 38, "oxygens_on_one_Si": 19, "O_O_bonds": 0}, "structure_from_the_learned_potentials": {"cell_angstrom": [10.5, 10.5, 30.0], "elements": "O O O O O O Si O O O O O Si Si O O Si O O Si O O Si Si O O O Si O Si Si O O O O O Si O O O Si O O Si Si Si O Si Si Si Si Si O O Si Si O O O O O Si O O Si O O O O O O O Hf O Hf Hf O Hf Hf Hf O Hf O O O O O O O Hf Hf O Hf Hf O O O O Hf O O O Hf O O O O Hf O O O O O Hf O O O Hf Hf Hf O Hf O O O Hf Hf O O O O O O O O O O Hf Hf O O O Hf O O O Ta O O Dy O O O Ta O Ta Ta O O Ta O O O Dy O O Ta O O O", "tags": "11011101000011110100001111110101011001101010001011111001111110011000000121112121222212212121211121221121211211122111211112222122112212222121112211111111111111111111111111", "positions_angstrom": [[7.049, 7.169, 11.459], [5.166, 3.421, 10.206], [5.738, 10.232, 6.473], [3.196, 7.27, 11.84], [2.272, 5.54, 13.71], [6.621, 1.821, 11.644], [6.43, 6.566, 7.701], [0.203, 6.156, 12.1], [1.25, 0.537, 7.586], [0.655, 1.933, 5.466], [3.642, 8.702, 6.911], [6.142, 5.999, 9.223], [6.53, 8.341, 12.443], [4.064, 4.16, 11.157], [10.042, 1.354, 9.291], [4.322, 0.821, 10.91], [0.728, 7.141, 8.102], [7.614, 2.445, 9.272], [9.621, 7.134, 5.556], [8.644, 1.46, 8.44], [10.139, 5.967, 7.86], [3.02, 0.403, 5.793], [7.36, 5.977, 10.421], [8.873, 1.604, 16.123], [10.283, 8.583, 11.14], [1.497, 1.206, 12.279], [1.644, 9.057, 13.455], [2.422, 8.926, 14.93], [0.461, 9.756, 5.36], [10.271, 7.017, 10.846], [0.999, 1.764, 8.623], [4.78, 5.121, 12.241], [2.16, 6.698, 7.45], [1.143, 6.985, 9.743], [6.075, 9.64, 11.627], [4.944, 6.432, 6.987], [1.363, 0.512, 5.97], [3.17, 3.118, 11.981], [8.32, 0.857, 14.753], [7.773, 0.113, 8.214], [6.721, 3.006, 10.515], [8.379, 9.39, 6.044], [10.304, 2.403, 15.901], [7.14, 9.61, 7.101], [4.124, 10.233, 6.85], [3.674, 7.267, 7.622], [9.803, 10.46, 12.812], [10.28, 2.947, 6.45], [3.022, 6.723, 10.386], [8.858, 10.016, 14.023], [3.231, 0.544, 9.786], [1.922, 2.651, 12.892], [0.684, 3.704, 12.801], [0.056, 8.493, 7.507], [9.87, 8.713, 6.054], [5.516, 0.644, 11.978], [2.342, 2.499, 14.426], [2.177, 9.917, 10.382], [7.415, 4.442, 10.956], [9.508, 9.025, 15.128], [1.653, 9.53, 20.739], [9.252, 5.818, 6.503], [8.962, 2.128, 6.988], [4.884, 5.135, 15.01], [0.706, 5.236, 13.367], [9.746, 4.379, 5.86], [3.961, 7.389, 9.217], [6.796, 8.162, 7.764], [7.65, 5.815, 6.909], [4.055, 0.388, 8.344], [0.745, 3.134, 7.766], [3.088, 5.115, 10.231], [5.181, 6.712, 23.11], [8.606, 1.726, 21.01], [10.274, 8.656, 17.078], [10.104, 3.331, 20.503], [5.18, 2.828, 24.583], [7.08, 8.244, 20.525], [3.43, 4.124, 24.213], [1.378, 5.485, 18.919], [1.681, 2.829, 24.585], [6.932, 9.376, 24.21], [10.431, 0.346, 22.824], [6.93, 2.875, 22.628], [7.761, 8.89, 13.421], [5.183, 8.081, 24.581], [5.18, 0.021, 24.635], [5.215, 9.492, 20.685], [3.429, 2.874, 22.628], [1.842, 2.579, 16.358], [3.431, 9.375, 24.21], [10.381, 1.753, 19.273], [6.928, 4.125, 24.213], [5.097, 0.564, 19.375], [5.923, 4.506, 17.736], [5.14, 1.698, 21.029], [3.431, 0.347, 22.821], [6.745, 7.124, 18.81], [8.679, 6.711, 23.111], [10.434, 8.125, 22.624], [1.78, 6.964, 20.852], [10.128, 4.562, 18.82], [10.431, 9.372, 24.212], [3.345, 4.945, 19.106], [3.432, 5.597, 22.824], [9.298, 6.956, 16.762], [5.266, 4.215, 20.559], [1.68, 6.711, 23.108], [8.982, 0.349, 17.178], [5.12, 6.943, 20.935], [7.986, 2.871, 16.65], [8.681, 8.08, 24.582], [8.68, 0.022, 24.64], [6.902, 3.006, 20.592], [8.35, 4.264, 20.586], [5.312, 10.272, 16.829], [10.432, 2.872, 22.631], [8.708, 0.54, 19.236], [0.007, 8.247, 20.459], [3.335, 3.287, 20.537], [3.446, 1.896, 19.122], [5.182, 1.462, 23.11], [3.432, 8.124, 22.626], [1.68, 5.27, 24.636], [5.18, 5.271, 24.637], [5.189, 5.728, 19.197], [1.68, 1.461, 23.112], [8.682, 2.83, 24.585], [6.551, 7.76, 16.118], [4.27, 7.545, 18.408], [8.677, 5.27, 24.639], [6.929, 5.597, 22.823], [0.013, 9.743, 18.89], [6.934, 8.125, 22.625], [1.68, 8.079, 24.579], [6.933, 0.349, 22.822], [1.682, 0.02, 24.638], [3.44, 8.397, 20.485], [10.43, 4.125, 24.214], [8.742, 7.085, 20.977], [6.878, 1.648, 19.061], [8.683, 9.528, 20.56], [8.683, 1.462, 23.114], [10.428, 5.597, 22.825], [1.46, 8.604, 16.171], [1.821, 1.688, 20.971], [1.699, 0.576, 19.352], [3.858, 2.213, 16.502], [5.591, 7.523, 13.439], [8.305, 7.068, 14.886], [6.834, 9.605, 18.768], [3.338, 9.926, 19.048], [7.64, 5.049, 15.357], [4.062, 6.271, 13.662], [5.049, 0.613, 13.513], [4.667, 0.943, 15.436], [5.804, 8.445, 17.581], [0.524, 7.326, 18.665], [1.461, 4.421, 17.066], [6.201, 4.05, 15.936], [5.958, 2.383, 15.112], [1.472, 4.214, 20.573], [10.176, 5.538, 14.559], [9.608, 4.585, 16.615], [2.268, 1.871, 9.579], [8.948, 6.416, 10.108], [0.96, 9.93, 11.985], [1.598, 0.967, 17.508], [3.101, 10.363, 15.164], [3.453, 7.715, 14.81]]}, "structure_after_r2SCAN": {"cell_angstrom": [10.5, 10.5, 30.0], "elements": "O O O O O O Si O O O O O Si Si O O Si O O Si O O Si Si O O O Si O Si Si O O O O O Si O O O Si O O Si Si Si O Si Si Si Si Si O O Si Si O O O O O Si O O Si O O O O O O O Hf O Hf Hf O Hf Hf Hf O Hf O O O O O O O Hf Hf O Hf Hf O O O O Hf O O O Hf O O O O Hf O O O O O Hf O O O Hf Hf Hf O Hf O O O Hf Hf O O O O O O O O O O Hf Hf O O O Hf O O O Ta O O Dy O O O Ta O Ta Ta O O Ta O O O Dy O O Ta O O O", "tags": "11011101000011110100001111110101011001101010001011111001111110011000000121112121222212212121211121221121211211122111211112222122112212222121112211111111111111111111111111", "positions_angstrom": [[7.092, 7.152, 11.466], [5.142, 3.437, 10.144], [5.738, 10.232, 6.473], [3.055, 7.285, 11.769], [2.156, 5.58, 13.626], [6.582, 1.814, 11.575], [6.43, 6.566, 7.701], [0.099, 6.374, 12.097], [1.25, 0.537, 7.586], [0.655, 1.933, 5.466], [3.642, 8.702, 6.911], [6.142, 5.999, 9.223], [6.446, 8.388, 12.296], [4.017, 4.188, 11.066], [10.044, 1.344, 9.292], [4.24, 0.851, 10.914], [0.728, 7.141, 8.102], [7.611, 2.462, 9.24], [9.621, 7.134, 5.556], [8.644, 1.46, 8.44], [10.139, 5.967, 7.86], [3.02, 0.403, 5.793], [7.351, 5.965, 10.41], [8.693, 1.696, 15.924], [10.156, 8.692, 10.899], [1.32, 1.319, 12.065], [1.483, 9.159, 13.281], [2.282, 9.028, 14.75], [0.461, 9.756, 5.36], [10.188, 7.108, 10.769], [0.999, 1.764, 8.623], [4.712, 5.195, 12.112], [2.16, 6.698, 7.45], [1.124, 7.005, 9.727], [6.049, 9.643, 11.379], [4.944, 6.432, 6.987], [1.363, 0.512, 5.97], [3.104, 3.164, 11.891], [8.16, 0.964, 14.542], [7.773, 0.113, 8.214], [6.692, 3.013, 10.472], [8.379, 9.39, 6.044], [10.12, 2.484, 15.719], [7.14, 9.61, 7.101], [4.124, 10.233, 6.85], [3.674, 7.267, 7.622], [9.634, 10.535, 12.616], [10.28, 2.947, 6.45], [2.938, 6.72, 10.32], [8.711, 10.111, 13.855], [3.2, 0.559, 9.755], [1.772, 2.747, 12.709], [0.578, 3.847, 12.534], [0.056, 8.493, 7.507], [9.87, 8.713, 6.054], [5.501, 0.616, 11.881], [2.097, 2.563, 14.256], [2.108, 9.944, 10.27], [7.398, 4.433, 10.944], [9.401, 9.137, 14.94], [1.421, 9.608, 20.517], [9.252, 5.818, 6.503], [8.962, 2.128, 6.988], [4.748, 5.247, 14.861], [0.596, 5.318, 13.257], [9.746, 4.379, 5.86], [3.961, 7.389, 9.217], [6.796, 8.162, 7.764], [7.65, 5.815, 6.909], [4.055, 0.388, 8.344], [0.745, 3.134, 7.766], [3.025, 5.118, 10.123], [4.947, 6.798, 22.874], [8.375, 1.805, 20.769], [10.132, 8.754, 16.884], [9.881, 3.409, 20.278], [4.946, 2.914, 24.347], [6.883, 8.322, 20.304], [3.196, 4.21, 23.977], [1.183, 5.572, 18.742], [1.447, 2.914, 24.349], [6.698, 9.461, 23.974], [10.197, 0.431, 22.588], [6.696, 2.96, 22.392], [7.617, 8.983, 13.296], [4.949, 8.166, 24.345], [4.946, 0.106, 24.399], [5.001, 9.57, 20.419], [3.195, 2.959, 22.392], [1.663, 2.618, 16.202], [3.197, 9.46, 23.974], [10.163, 1.842, 19.042], [6.694, 4.21, 23.977], [4.852, 0.635, 19.121], [5.746, 4.567, 17.553], [4.876, 1.783, 20.774], [3.197, 0.432, 22.585], [6.548, 7.171, 18.601], [8.445, 6.796, 22.875], [10.2, 8.21, 22.388], [1.559, 7.033, 20.629], [9.915, 4.689, 18.632], [10.197, 9.458, 23.976], [3.141, 5.017, 18.887], [3.198, 5.682, 22.588], [9.155, 7.056, 16.564], [5.048, 4.299, 20.342], [1.446, 6.796, 22.872], [8.773, 0.446, 16.973], [4.882, 7.026, 20.7], [7.794, 2.956, 16.448], [8.447, 8.165, 24.346], [8.446, 0.107, 24.404], [6.67, 3.075, 20.355], [8.114, 4.329, 20.344], [5.125, 10.364, 16.721], [10.198, 2.958, 22.395], [8.468, 0.605, 19.028], [-0.227, 8.328, 20.241], [3.12, 3.356, 20.308], [3.177, 1.98, 18.87], [4.948, 1.547, 22.874], [3.198, 8.209, 22.39], [1.446, 5.356, 24.4], [4.946, 5.356, 24.401], [4.971, 5.799, 18.983], [1.447, 1.546, 22.876], [8.448, 2.915, 24.35], [6.434, 7.874, 15.894], [4.088, 7.612, 18.142], [8.443, 5.356, 24.403], [6.695, 5.682, 22.587], [-0.233, 9.826, 18.697], [6.7, 8.21, 22.389], [1.446, 8.164, 24.344], [6.699, 0.434, 22.587], [1.448, 0.105, 24.402], [3.22, 8.471, 20.251], [10.196, 4.21, 23.979], [8.526, 7.159, 20.737], [6.639, 1.702, 18.828], [8.474, 9.615, 20.384], [8.449, 1.547, 22.878], [10.194, 5.682, 22.589], [1.325, 8.69, 15.982], [1.588, 1.765, 20.746], [1.455, 0.644, 19.144], [3.692, 2.272, 16.301], [5.424, 7.626, 13.241], [8.198, 7.137, 14.697], [6.701, 9.65, 18.557], [3.099, 9.992, 18.829], [7.476, 5.153, 15.187], [3.929, 6.361, 13.524], [5.1, 0.487, 13.424], [4.549, 0.996, 15.279], [5.657, 8.492, 17.376], [0.37, 7.439, 18.443], [1.264, 4.446, 16.911], [6.055, 4.124, 15.763], [5.768, 2.482, 14.886], [1.262, 4.284, 20.361], [10.042, 5.548, 14.435], [9.44, 4.648, 16.449], [2.291, 1.915, 9.528], [8.918, 6.407, 10.032], [0.805, 10.034, 11.819], [1.365, 0.97, 17.276], [2.96, 10.471, 14.945], [3.318, 7.821, 14.638]]}, "notes_on_the_results": {"known_limit": "Where our DFT code holds a lanthanide's 4f shell in the core, it uses pslibrary's PAW files with an added f projector. That projector was set by agreement with VASP, so a repeat in VASP isn't wholly independent. "}, "run_times": ["melt and quench of 2 cells with the learned potential PET-MAD, 64 runs (170 atoms): 2,599 to 6,915 s each on 4 vCPUs (AMD EPYC, Intel Xeon).", "r²SCAN relaxation in our DFT code, 128 runs (170 atoms): 125 to 1,267 s each on 16 vCPUs (AMD EPYC, Intel Xeon).", "HSE06 single point in our DFT code, 4 runs (170 atoms): 543 to 1,200 s each on 16 vCPUs (AMD EPYC, Intel Xeon)."]}